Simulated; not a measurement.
{"formula": "Ag3In(IO3)6", "space_group": "P-1", "property": "refractive index and optical absorption", "method": {"name": "r²SCAN by independent particles, moved to HSE06's gap, without excitons, local fields, phonons or spin–orbit coupling", "program": "dft", "known_error": "In our tests on 54 crystals with direct gaps over 1.2 eV, it missed the refractive index measured below the gap by 3% on average, while Abbe numbers were about a quarter too high, and absorption near the edge was often only half the measured."}, "notes": ["Local fields, which are strong in a molecule or a molecular ion, would lower the index most along its bonds, and can halve the birefringence. If p, d or f levels of I form a band edge, spin–orbit coupling mixes them, which can brighten a weak or forbidden transition, though not one that parity forbids, and can shrink the spread between polarisations.", "The onsets share the error of HSE06's gap. In our tests on 80 compounds of Cu or Ag, HSE06 missed the measured gap by 0.35 eV on average, and was usually too narrow.", "Coordinates of k are in the reciprocal axes of the conventional cell.", "The remaining notes are on the crystal's structure and ground state.", "r²SCAN puts Cu's and Ag's filled d levels too high, so such a compound's gap is typically 0.8 to 1.5 eV too narrow, and can close.", "With spin–orbit coupling a gap in r²SCAN is usually too narrow, so it needn't be nearer the real one than the gap without."], "caution": "Some of these results are doubtful; see the notes after them.", "values": {"refractive_index_at_long_wavelengths": 2.04, "electronic_permittivity": 4.17, "refractive_index_at_589_nm": 2.1, "refractive_index_at_589_nm_by_polarisation": {"nearly perpendicular to the bc plane": 2.05, "at 18° from c": 2.1, "at 33° from b": 2.17}, "birefringence_at_long_wavelengths": 0.109, "birefringence_at_589_nm": 0.12, "abbe_number": 23, "onset_of_direct_absorption_at_1_per_μm_eV": 3.91, "onset_above_band_gap_eV": 0.21, "onset_of_direct_absorption_at_10_per_μm_eV": 4.41, "direct_absorption_at_589_nm_per_μm": 0, "efficiency_of_an_ideal_solar_cell_0.5_μm_thick_by_direct_absorption_percent": 0.2}, "structure": {"cell": {"a": 8.087, "b": 10.443, "c": 11.128, "alpha": 74.99, "beta": 89.75, "gamma": 75.46}, "sites": [["Ag", "1a", 0, 0, 0], ["Ag", "1f", 0.5, 0, 0.5], ["Ag", "2i", 0.0732, 0.6112, 0.0926], ["Ag", "2i", 0.3851, 0.4003, 0.3754], ["In", "1b", 0, 0, 0.5], ["In", "1d", 0.5, 0, 0], ["I", "2i", 0.04, 0.6173, 0.6028], ["I", "2i", 0.1718, 0.2002, 0.1621], ["I", "2i", 0.2337, 0.807, 0.281], ["I", "2i", 0.2662, 0.196, 0.6888], ["I", "2i", 0.3246, 0.8112, 0.7521], ["I", "2i", 0.472, 0.3799, 0.9196], ["O", "2i", 0.0443, 0.785, 0.8945], ["O", "2i", 0.0453, 0.8231, 0.1826], ["O", "2i", 0.0397, 0.1969, 0.4234], ["O", "2i", 0.0541, 0.4186, 0.2469], ["O", "2i", 0.1418, 0.3931, 0.4895], ["O", "2i", 0.1431, 0.9549, 0.3442], ["O", "2i", 0.2128, 0.6673, 0.4099], ["O", "2i", 0.2064, 0.3393, 0.0362], ["O", "2i", 0.2363, 0.9553, 0.6088], ["O", "2i", 0.2709, 0.0541, 0.0958], ["O", "2i", 0.2746, 0.3376, 0.7512], ["O", "2i", 0.3142, 0.6687, 0.6896], ["O", "2i", 0.3472, 0.0486, 0.8266], ["O", "2i", 0.3592, 0.5897, 0.1857], ["O", "2i", 0.4218, 0.618, 0.9341], ["O", "2i", 0.4422, 0.8074, 0.0421], ["O", "2i", 0.4586, 0.1819, 0.6025], ["O", "2i", 0.4556, 0.1924, 0.285]], "relaxed_in": "r²SCAN", "starting_structure": "a measured one from the Crystallography Open Database"}, "ground_state": {"method": "r²SCAN", "program": "dft", "energy_above_hull_meV_per_atom": 5, "magnetic_order": "none"}, "notes_on_the_results": {"notes": ["Every transition is moved up by 1.12 eV, which makes the least direct gap 3.70 eV, as in HSE06. That is also its band gap.", "The transition across r²SCAN's least direct gap, at the zone-boundary point k = (0, 0.5, 0), is weak: its Kane energy 2|p|²/m is 0.05 eV, as a mean over polarisations. The first transition at that point whose mean Kane energy is 1 eV or more lies 1.68 eV higher.", "Some polarisation reaches 1 per μm at 3.85 eV, and at 4.01 eV all of them do, a spread of 0.15 eV. The first polarisation lies perpendicular to the ab plane and the last at 29° from b, 87° apart.", "Up to 11 eV, the mean ε₂, smoothed by 0.1 eV, has a peak of 5.5 at 6.3 eV.", "Spin–orbit coupling, which is left out, narrows the least direct gap by 0.10 eV, and may move the onsets by as much.", "The remaining notes are on the crystal's structure and ground state.", "The ground state's band edges weren't searched for again with spin–orbit coupling, so its gap with that may be too wide."]}, "run_times": {"this_property": ["HSE06 single point with band energies (56 atoms, 8 k-points, bands at 4 k-points): 1.8 min on 32 vCPUs (AMD EPYC).", "r²SCAN single point with independent-particle optics (56 atoms, 24 k-points, 12-point k-mesh for the optics, 460 bands, k·p interpolation between the k-points): 80 s on 16 vCPUs (AMD EPYC).", "r²SCAN single point with independent-particle optics (56 atoms, 24 k-points, 1 k-point for the optics, 91 empty bands): 38 s on 16 vCPUs (AMD EPYC).", "Together these used 89 vCPU-minutes."]}}